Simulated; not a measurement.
{"formula": "Li4TaVO6", "space_group": "C2", "property": "altermagnetism and spin splitting", "method": {"name": "r²SCAN+U (U = 1 eV on V)", "program": "dft", "known_error": "Its classing of a given order agreed with a second analysis for all 137 antiferromagnets in our tests, so it is as sure as the calculated order and structure."}, "notes": ["These values belong to the calculated collinear order, which may well not be the real one, and another order would have others.", "In the calculated order, spins are opposed in half of the V–V pairs at 5.12 Å and in all at 5.14 Å. The real crystal's pattern can be another.", "The values leave out spin–orbit coupling.", "The remaining notes are on the crystal's structure and ground state.", "In our tests on oxides, the gap in r²SCAN with a U missed measured ones by 0.5 eV on average, and was about as often too wide as too narrow.", "r²SCAN+U can choose the wrong magnetic order, or give one to a crystal that really has none."], "values": {"is_altermagnet": false, "largest_spin_moment_within_a_sphere_μB": 1.5}, "structure": {"cell": {"a": 5.16, "b": 8.843, "c": 5.142, "beta": 110.22}, "sites": [["Li", "2a", 0, 0, 0], ["Li", "2a", 0, 0.3162, 0], ["Li", "2a", 0, 0.6737, 0], ["Li", "2b", 0, 0.1608, 0.5], ["Ta", "2b", 0, 0.4906, 0.5], ["V", "2b", 0, 0.8307, 0.5], ["O", "4c", 0.2244, 0.6601, 0.7302], ["O", "4c", 0.246, 0.4858, 0.2718], ["O", "4c", 0.2459, 0.3382, 0.738]], "relaxed_in": "r²SCAN+U (U = 1 eV on V)", "starting_structure": "a calculated one from the Open Quantum Materials Database"}, "ground_state": {"method": "r²SCAN+U", "program": "dft", "energy_above_hull_meV_per_atom": 11, "magnetic_order": "antiferromagnetic"}, "notes_on_the_results": {"notes": ["It isn't an altermagnet, since a translation takes one spin's atoms to the other's, which makes the two spins' bands the same at every k-point. None of the orders that were searched is one."]}}